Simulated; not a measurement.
{"material": "amorphous Hf₆₇La₃₃ oxynitride with 36% N", "family": "amorphous high-κ oxides", "design": {"base": "Hf", "second": "La", "second_percent": 33, "third": null, "third_percent": 0, "fourth": null, "fourth_percent": 0, "nitrogen": 36}, "nominal_atomic_percent": {"Hf": 26.22, "La": 12.92, "N": 21.91, "O": 38.95}, "method": "One cell of this glass, which learned potentials quenched from the melt and DFT then relaxed. One cell's values scatter about the glass's. Springs kept the hot anions from pairing. So fast a quench leaves more disorder than a real glass has, and the composition may really crystallise or unmix. VASP then calculated the cells in r²SCAN+rVV10 at one k-point, without spin. A cell counts as relaxed if no force is over 0.15 eV/Å. A learned potential proposes how the ions follow a strain or a field, and directions in which it slides are pinned. That can leave one cell's modulus a fifth too high. The moduli are Voigt's averages, an upper bound. Neighbours are counted within 1.32 times the cation's usual distance to its three nearest anions, and their means are over the cations. The mean bond length averages each kind of bond's median. The formation energy is from the elements' crystals and molecules, whose runs had their own cutoff and k-meshes, with no correction. The electrons' responses are plain r²SCAN's. The spectrum is of independent electrons on a finer mesh, with the empty bands raised by HSE06's shift. Tauc's line is fitted where α is 30,000 to 200,000 per cm, and no gap is given where it ends well below the cells' lowest transitions. The index is at 633 nm, from ε∞ in a finite field, with that spectrum's dispersion.", "check_against_measurements": {"summary": "Against measurements on dense films and bulk glasses of oxides and oxynitrides, this method's mean error, and its root-mean-square error in a change, were: density 1% low and 5% (45 cases); Young's modulus 18% low and 21% (29 cases); index 1% high and 3% (34 cases); dielectric constant κ 3% low and 37% (76 cases); Tauc gap 13% low and 23% (31 cases, and 1 with no value). Over amorphous materials of all sorts, they were 1% high and 2% for 50 bond lengths, and 1% high and 13% for 53 coordination numbers. No formation energy or thermal conductivity was compared.", "properties": {"density": {"bar": "met", "least_change_taken_as_resolved": "12%"}, "Young's modulus": {"bar": "missed, with an error in a change of 21% (23% among films), against a bar of 11% and 64% for predicting no change", "least_change_taken_as_resolved": "26%"}, "refractive index": {"bar": "missed, with an error in a change of 4.1% among films, against a bar of 3.5% and 19% for predicting no change", "least_change_taken_as_resolved": "7%"}, "dielectric constant κ": {"bar": "missed, with an error in a change of 37% (45% among films), against a bar of 15% and 90% for predicting no change", "least_change_taken_as_resolved": "57%"}, "Tauc gap": {"bar": "missed, with an error in a change of 23%, against a bar of 9% and 39% for predicting no change", "least_change_taken_as_resolved": "26%"}, "mean bond length": {"bar": "missed, with an error in a change of 2.7% among films, against a bar of 2% and 22% for predicting no change", "least_change_taken_as_resolved": "4%"}, "mean coordination number": {"bar": "missed, with an error in a change of 13% (15% among films), against a bar of 10% and 69% for predicting no change", "least_change_taken_as_resolved": "17%"}}}, "known_limit": "In the comparison with measurements, five of nine films with much La or Zr had a calculated κ of 1.6 to 1.8 times the measured one, though two of LaLuO₃ had a third too little. So a rise in κ that comes from adding either may not be real.", "atoms_in_the_cell": {"Hf": 27, "La": 13, "N": 23, "O": 39}, "density_g_per_cm3": 8.568, "youngs_modulus_gpa": 125.217, "mean_coordination": 5.975, "mean_bond_length_angstrom": 2.263, "formation_energy_ev_per_atom": -2.918, "static_dielectric_constant": 26.009, "refractive_index": 2.368, "tauc_gap_ev": 3.365, "bulk_modulus_gpa": 113.104, "shear_modulus_gpa": 47.594, "electronic_dielectric_constant": 5.281, "hse06_gap_between_levels_at_gamma_ev": 3.424, "failures": [], "structure_from_the_learned_potential": {"cubic_cell_side_angstrom": 11.362, "positions_angstrom": {"Hf": [[3.441, 11.163, 0.539], [0.519, 10.253, 11.31], [6.772, 9.436, 0.036], [10.356, 0.661, 6.868], [11.344, 3.194, 4.065], [1.496, 8.829, 8.068], [6.417, 0.163, 2.156], [4.95, 1.11, 5.272], [10.031, 7.642, 0.393], [0.092, 5.31, 9.669], [5.517, 7.774, 8.345], [2.037, 7.644, 10.89], [6.335, 2.3, 0.083], [1.083, 9.05, 2.763], [5.216, 5.452, 0.726], [1.371, 0.364, 8.863], [0.981, 1.463, 1.551], [3.508, 2.912, 2.723], [3.079, 5.982, 7.926], [9.382, 4.064, 6.46], [1.911, 5.499, 1.729], [9.357, 8.633, 8.876], [4.196, 8.234, 1.828], [9.955, 8.937, 5.696], [7.59, 6.561, 6.132], [3.994, 8.611, 5.509], [1.431, 11.221, 4.99]], "La": [[7.055, 3.255, 3.428], [0.527, 6.346, 5.018], [2.856, 2.944, 10.441], [1.981, 2.969, 6.69], [7.326, 7.676, 3.03], [4.455, 10.941, 8.49], [9.585, 1.8, 10.258], [9.694, 11.311, 2.621], [7.384, 10.718, 5.985], [4.447, 5.494, 4.728], [9.66, 4.33, 1.589], [5.716, 3.5, 7.999], [8.211, 5.231, 9.5]], "N": [[10.217, 4.021, 10.774], [2.316, 9.318, 1.003], [0.928, 10.685, 7.011], [11.116, 1.482, 8.559], [4.802, 7.929, 3.745], [0.572, 6.395, 0.298], [10.714, 2.271, 2.42], [3.845, 4.372, 6.9], [7.527, 4.734, 7.216], [1.54, 6.969, 9.009], [2.265, 9.907, 9.697], [4.209, 4.83, 2.37], [2.003, 3.376, 1.283], [10.894, 9.14, 1.406], [8.59, 8.849, 10.737], [0.741, 11.12, 3.032], [3.383, 6.537, 0.436], [1.622, 0.79, 11.022], [3.677, 8.542, 7.75], [5.971, 7.487, 0.916], [6.597, 0.661, 4.145], [8.036, 8.525, 5.316], [5.017, 10.138, 1.407]], "O": [[6.84, 5.69, 4.395], [5.876, 9.407, 9.538], [0.106, 4.227, 5.947], [8.933, 2.031, 6.731], [4.959, 10.359, 5.975], [5.3, 2.027, 1.887], [9.011, 6.614, 1.675], [4.919, 2.964, 4.474], [11.132, 9.409, 9.652], [6.907, 0.205, 11.348], [5.692, 1.291, 7.09], [10.128, 4.716, 8.224], [7.684, 9.921, 2.069], [7.441, 2.855, 9.827], [0.209, 1.551, 5.412], [2.691, 6.8, 6.019], [2.907, 1.481, 8.362], [1.8, 4.392, 8.842], [2.975, 1.014, 5.258], [4.859, 6.067, 9.01], [5.014, 3.852, 10.723], [9.295, 3.626, 4.39], [9.754, 10.861, 5.1], [7.671, 7.489, 8.152], [9.193, 10.298, 7.592], [10.612, 0.374, 0.493], [9.508, 6.137, 5.722], [2.122, 3.402, 4.176], [11.043, 8.373, 4.173], [2.336, 9.425, 4.636], [9.99, 6.826, 9.753], [10.922, 8.125, 7.266], [6.977, 4.282, 1.081], [4.527, 1.091, 10.668], [0.208, 5.02, 3.036], [5.56, 7.229, 6.385], [2.014, 7.125, 2.982], [2.967, 0.956, 2.1], [7.856, 1.785, 1.676]]}}, "structure_relaxed_by_dft": {"cubic_cell_side_angstrom": 11.363, "positions_angstrom": {"Hf": [[3.409, 11.129, 0.448], [0.461, 10.257, 11.298], [6.79, 9.43, 0.04], [10.376, 0.672, 6.855], [11.33, 3.201, 4.084], [1.507, 8.838, 8.085], [6.382, 0.151, 2.162], [4.945, 1.105, 5.289], [10.029, 7.617, 0.394], [0.11, 5.334, 9.654], [5.533, 7.778, 8.342], [2.045, 7.651, 10.911], [6.343, 2.274, 0.092], [1.086, 9.03, 2.765], [5.217, 5.442, 0.722], [1.399, 0.382, 8.861], [0.964, 1.469, 1.529], [3.508, 2.885, 2.731], [3.096, 5.992, 7.942], [9.373, 4.058, 6.487], [1.883, 5.484, 1.755], [9.367, 8.614, 8.864], [4.221, 8.243, 1.83], [9.966, 8.982, 5.718], [7.581, 6.549, 6.138], [3.986, 8.611, 5.516], [1.433, 11.215, 4.972]], "La": [[7.051, 3.24, 3.444], [0.499, 6.363, 5.033], [2.874, 2.955, 10.439], [1.984, 2.977, 6.679], [7.337, 7.668, 3.046], [4.495, 10.951, 8.487], [9.635, 1.871, 10.171], [9.668, 11.327, 2.615], [7.382, 10.72, 6.011], [4.428, 5.488, 4.726], [9.639, 4.309, 1.596], [5.716, 3.473, 8.045], [8.222, 5.228, 9.537]], "N": [[10.228, 4.042, 10.797], [2.295, 9.315, 0.996], [0.926, 10.681, 7.009], [11.195, 1.552, 8.494], [4.828, 7.935, 3.744], [0.569, 6.39, 0.303], [10.703, 2.265, 2.435], [3.873, 4.371, 6.935], [7.512, 4.738, 7.243], [1.546, 6.973, 9.023], [2.311, 9.939, 9.713], [4.209, 4.811, 2.366], [1.985, 3.375, 1.295], [10.888, 9.134, 1.393], [8.603, 8.822, 10.728], [0.749, 11.114, 3.012], [3.376, 6.533, 0.463], [1.591, 0.821, 10.991], [3.688, 8.546, 7.744], [5.977, 7.499, 0.909], [6.586, 0.653, 4.155], [8.046, 8.537, 5.334], [4.99, 10.142, 1.352]], "O": [[6.835, 5.674, 4.396], [5.912, 9.411, 9.52], [0.091, 4.226, 5.964], [8.927, 2.022, 6.804], [4.933, 10.379, 5.975], [5.289, 2.025, 1.883], [8.98, 6.601, 1.655], [4.919, 2.964, 4.481], [11.16, 9.409, 9.621], [6.877, 0.203, 11.356], [5.707, 1.298, 7.1], [10.118, 4.675, 8.265], [7.668, 9.917, 2.058], [7.462, 2.857, 9.854], [0.215, 1.547, 5.395], [2.681, 6.801, 6.036], [2.931, 1.497, 8.343], [1.813, 4.407, 8.834], [2.969, 1.028, 5.171], [4.85, 6.101, 9.064], [5.024, 3.835, 10.727], [9.277, 3.58, 4.429], [9.728, 10.896, 5.088], [7.679, 7.506, 8.138], [9.235, 10.291, 7.58], [10.583, 0.399, 0.461], [9.491, 6.095, 5.733], [2.122, 3.448, 4.183], [11.024, 8.39, 4.174], [2.334, 9.415, 4.625], [10.01, 6.832, 9.741], [10.946, 8.094, 7.246], [6.984, 4.263, 1.082], [4.535, 1.086, 10.616], [0.169, 5.015, 3.045], [5.553, 7.232, 6.382], [1.999, 7.1, 3.03], [2.965, 0.96, 2.018], [7.836, 1.734, 1.706]]}}, "run_times": ["melt and quench on the learned potential PET-MAD-S 1.6 (with VASP's single points, to correct its pressure), 6 runs (97 to 102 atoms): 4,824 to 8,253 s each on 4 vCPUs (AMD EPYC, Intel Xeon).", "r²SCAN+rVV10 relaxation in VASP, 6 runs (97 to 102 atoms): 701 to 2,723 s each on 16 vCPUs (AMD EPYC).", "r²SCAN response to a field in VASP, 4 runs (97 to 102 atoms): 2,261 to 4,122 s each on 16 vCPUs (AMD EPYC, Intel Xeon).", "r²SCAN+rVV10 force constants in VASP, 4 runs (97 to 102 atoms): 931 to 3,068 s each on 16 vCPUs (AMD EPYC).", "r²SCAN+rVV10 elastic constants in VASP, 6 runs (97 to 102 atoms): 1,279 to 4,248 s each on 16 vCPUs (AMD EPYC, Intel Xeon).", "HSE06 levels in VASP, 4 runs (97 to 102 atoms): 360 to 654 s each on 16 vCPUs (AMD EPYC).", "r²SCAN optical spectrum in VASP, 4 runs (97 to 102 atoms): 1,147 to 1,685 s each on 16 vCPUs (AMD EPYC)."]}